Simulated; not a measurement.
{"formula": "Mg3Al2Si3O12", "space_group": "Ia-3d", "property": "the elastic constants, and the bulk, shear and Young's moduli", "method": {"name": "small strains, starting from the crystal as relaxed in PBE", "program": "our DFT code", "run_in": "PBE", "as_run": ["Our DFT code strained the relaxed crystal, in PBE."], "in_general": "The cell is strained slightly along each independent direction, its atoms are relaxed, and the elastic constants are read from the stresses, in the ground state's own method and magnetic order. The moduli are Hill's means for a dense polycrystal at 0 K. They say how a perfect crystal gives at first, and nothing of when it yields or breaks. Our DFT code, VASP or ABINIT gives the forces and stresses, and our own scripts fit the constants to them. Outside our DFT code they also relax the atoms, and they correct VASP's stress for its cutoff."}, "notes": ["Our DFT code strained the relaxed crystal, in PBE."], "structure": {"cell": {"a": 11.571}, "sites": [["Mg", "24c", 0.125, 0, 0.25], ["Al", "16a", 0, 0, 0], ["Si", "24d", 0.375, 0, 0.25], ["O", "96h", 0.0327, 0.5502, 0.3466]], "relaxed_in": "PBE", "starting_structure": "a measured one from the Crystallography Open Database"}, "values": {"bulk_modulus_in_GPa": 156, "shear_modulus_in_GPa": 82, "Young's_modulus_in_GPa": 209}, "notes_on_the_results": {"notes": ["Elastic constants in GPa (atoms relaxed under strains of about 1%): C₁₁ = 267, C₁₂ = 101, C₄₄ = 80.7.", "A polycrystal, by Hill's mean: bulk modulus 156 GPa, shear modulus 81.7 GPa, Young's modulus 209 GPa, Poisson's ratio 0.28."]}, "run_times": {"this_calculation": ["Our DFT code, PBE relaxation in a fixed cell for the elastic constants, 3 runs (80 atoms, 3×3×3 k-mesh): from 17 s (3 steps) to 38 s (6 steps) on 16 vCPUs, summing to 78 s."]}}